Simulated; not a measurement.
{"formula": "SrPd4Ag", "space_group": "F-43m", "property": "optical response and colour of a metal", "method": {"name": "r²SCAN", "program": "dft", "known_error": "In our tests on 21 metals, its reflectance near 633 nm missed the measured one by 4 percentage points in the median, but by 19 to 28 in copper, TiN and AuAl₂, and in an earlier test by 38 in VN."}, "notes": ["The spectrum is that of independent particles, without local fields or spin–orbit coupling. The free electrons' damping isn't calculated, but taken as 0.1 eV. The transitions between bands are smeared by 0.1 eV, and their lifetimes, which would smooth peaks and dips, are left out.", "A reflectance is a flat surface's at normal incidence, and the colour is that of its mirror reflection in daylight. They and ε are means over polarisations. The film is free-standing and has that mean ε, and the sunlight is AM1.5G. The sphere is far smaller than the wavelength, and a value for a range is a mean over photon energy.", "The lowest plasmon is taken as the first energy at which ε₁ rises through zero with an ε₂ under 2, or under 5 if that zero is sharp. The strongest peak of energy loss can lie far higher. Over 8 eV ε₁ often grazes zero, so the plasmon can be many eV wide, and another zero could have counted. Its energy hasn't been tested against measurement."], "values": {"unscreened_plasma_energy_of_free_electrons_eV": 4.25, "lowest_plasmon_eV": 8.99, "interband_onset_eV": null, "reflectance_percent": {"450 nm": 49, "550 nm": 55, "633 nm": 57, "650 nm": 58}, "permittivity_at_633_nm": {"ε1": -5.4, "ε2": 13}, "interband_ε2": {"0.5 eV": 93, "0.75 eV": 50, "1 eV": 37, "1.25 eV": 17, "1.5 eV": 19, "2 eV": 13, "3 eV": 9.5, "5 eV": 4.2}, "plasmonic_quality_−ε1/ε2_at_633_nm": 0.4, "colour_CIELAB": {"L*": 79, "a*": -2, "b*": 4, "C*": 5}, "sunlight_absorbed_by_an_opaque_piece_percent": 37, "daylight_through_a_10_nm_film_percent": 32, "absorption_of_a_small_sphere_in_water_um2_per_um3": {"400 to 700 nm": 23, "700 to 1350 nm": 6.0}, "mean_interband_ε2_from_800_to_2500_nm": 40}, "structure": {"cell": {"a": 7.621}, "sites": [["Sr", "4a", 0, 0, 0], ["Pd", "16e", 0.6244, 0.6244, 0.6244], ["Ag", "4c", 0.25, 0.25, 0.25]], "relaxed_in": "r²SCAN", "starting_structure": "a calculated one from the Alexandria database"}, "ground_state": {"method": "r²SCAN", "program": "dft", "energy_above_hull_meV_per_atom": 43, "magnetic_order": "none"}, "notes_on_the_results": {"notes": ["The mean ε₁ first rises through zero at 5.26 eV, but with an ε₂ of 3.6 that is too damped to count as a plasmon. With such a loss a zero counts only if its width is under a fifth of its energy, and this one's width is 1.59 eV. The lowest zero that is sharp, or has little loss, is the plasmon at 8.99 eV.", "The mean ε₂ of the transitions between bands is already over 1 at 0.3 eV, the lowest energy that is looked at, so no onset is given. A clear window, in which it stays under 1 just above the plasmon, is looked for only where the plasmon lies under 5 eV.", "Between 0.5 and 5 eV, a small sphere of it in water absorbs with its most prominent peak at 4.28 eV, where its cross-section for each volume is 93 μm² per μm³ and ε is −1.8 + 4.3i. The sphere's plasmon needs ε₁ near −3.5 and a small ε₂."]}, "run_times": {"this_property": ["r²SCAN single point with independent-particle optics (6 atoms, 8×8×8 k-mesh, 110 bands, k·p interpolation between the k-points): 40 s on 4 vCPUs (AMD EPYC)."]}}